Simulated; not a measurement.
{"formula": "La5ZnSn3", "space_group": "P6_3/mcm", "property": "Mössbauer parameters", "of": {"nucleus": "119Sn"}, "method": {"name": "r²SCAN", "program": "dft", "known_error": "In our tests its isomer shifts missed 27 measured ones by 0.12 mm/s on average, and its splittings were typically a quarter off, and too large for tin(II)."}, "notes": ["The parameters are for atoms at rest. Velocities are for the γ ray of 23.87 keV. The splitting has the sign of eQVzz, for the excited level's tabulated quadrupole moment Q of −132 mb (Stone, IAEA, INDC(NDS)-0833, 2021).", "The hyperfine field rests on the calculated magnetic order, leaves out its orbital and dipolar parts, and isn't given as a value. At Sb in Pd₂MnSb it was 15% too large (Phys. Rev. C 13, OSTI 7362589).", "The isomer shift is against CaSnO₃ or SnO₂, from the density at the nucleus by a straight line that is fitted to the measured shifts of 27 sites. How well it ranks similar crystals hasn't been tested.", "Spin–orbit coupling is left out, which can move the gradients at and beside Sn. In our tests it moved some heavy elements' by next to nothing, and Bi's in Bi₂Se₃ by over half.", "The gradients are those of the magnetic state, whose order, uneven filling of the orbitals or slight distortion can give a site a gradient or an asymmetry that the structure's symmetry forbids.", "The remaining notes are on the crystal's structure and ground state.", "r²SCAN can give a metal moments that are too large, or that the real one lacks, and can choose the wrong order."], "values": {"sites": {"Sn": {"isomer_shift_mm_per_s": 1.91, "quadrupole_splitting_mm_per_s": 0.6, "Vzz_1e21_V_per_m2": -6.78, "asymmetry": 0.66, "Vzz_axis": "at right angles to c", "contact_hyperfine_field_T": null}}}, "structure": {"cell": {"a": 9.753, "c": 6.897}, "sites": [["La", "4d", "1/3", "2/3", 0], ["La", "6g", 0.2753, 0, 0.25], ["Zn", "2b", 0, 0, 0], ["Sn", "6g", 0.6258, 0, 0.25]], "relaxed_in": "r²SCAN", "starting_structure": "a guess, made by putting other elements into another crystal's structure, and relaxing or resizing it with learned potentials"}, "ground_state": {"method": "r²SCAN", "program": "dft", "energy_above_hull_meV_per_atom": 38, "magnetic_order": "ferromagnetic"}, "notes_on_the_results": {"notes": ["At Sn the calculation gives a contact hyperfine field of −6.2 T, counted as positive along the crystal's net spin moment.", "By Löwdin's projections, Sn's valence shell holds 1.41 s and 3.15 p electrons, of which the p orbital along the axis of Vzz holds 1.07 electrons, and the two across it 1.04 each on average. These counts move charge from anions to cations, so they compare only between sites with like neighbours, and to about 0.03 electron. In our tests an imbalance of under 0.2 electron followed the gradient poorly. In a few test crystals an s electron was worth about +3.6 mm/s of shift, and a p electron −0.4."]}, "run_times": {"this_property": ["r²SCAN single point with electric field gradients, 2 runs (18 atoms, spin-polarised): 51 s (175 k-points) and 96 s (441 k-points) on 16 vCPUs (AMD EPYC).", "r²SCAN single point (18 atoms, 252 k-points, spin-polarised): 90 s on 16 vCPUs (AMD EPYC).", "Together these used 63 vCPU-minutes."]}}